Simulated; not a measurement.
{"formula": "BaSr3F8", "space_group": "Pm-3m", "property": "point defect", "of": {"defect": "F vacancy"}, "method": {"name": "HSE06 supercell at one k-point, with the atoms held where r²SCAN left them after a search in PBEsol, and corrected for its size", "program": "VASP 6.6.1, with our DFT code for the band gap and the permittivities, and pydefect 0.10.1 for the correction", "known_error": "Seven anion vacancies' levels were 0.5 eV from measured ones on average."}, "notes": ["Charges from +1 to −1 were calculated, in a supercell of 48 atoms whose images lie 10.2 Å apart. There, at one mean-value k-point, away from Γ, VASP relaxed six defect structures with PBEsol, and then, with r²SCAN, the best at each charge that the defect held. A relaxation stops, often at its first step in the second functional, once it is predicted to gain under 4 meV more in the first or 8 meV in the second, and that gain is counted. One that runs out of steps may have up to 50 meV left. The size correction (after Kumagai and Oba) uses a static permittivity of 7.0.", "The remaining notes are on the crystal's structure and ground state.", "The gap of a halide in r²SCAN is typically 25 to 35% too narrow, by our tests."], "caution": "Some of these results are doubtful; see the notes after them.", "values": {"host_band_gap_eV": 8.62, "stable_charges": [1, 0, -1], "transition_levels": [{"charges": "+1/0", "above_valence_band_eV": 7.02, "below_conduction_band_eV": 1.6}, {"charges": "0/-1", "above_valence_band_eV": 8.27, "below_conduction_band_eV": 0.35}]}, "structure": {"cell": {"a": 5.894}, "sites": [["Ba", "1a", 0, 0, 0], ["Sr", "3c", 0, 0.5, 0.5], ["F", "8g", 0.2574, 0.2574, 0.2574]], "relaxed_in": "r²SCAN", "starting_structure": "a calculated one from the Alexandria database"}, "ground_state": {"method": "r²SCAN", "program": "our DFT code", "energy_above_hull_meV_per_atom": 14, "magnetic_order": "none"}, "notes_on_the_results": {"notes": ["VASP then ran HSE06 on three of the defect's structures and on the perfect cell, with the atoms held. Those are the states that were stable in r²SCAN or might become so, and the hybrid hasn't tested any other charge. The valence-band top is the perfect cell's highest level, moved by r²SCAN's step from its k-point to the true top, and the gap of 8.6 eV is HSE06's by our DFT code.", "As the Fermi level rises through the gap, the defect's charge goes from +1 to 0, then −1. (+1/0) lies 7.02 eV above the valence-band top and 1.60 eV below the conduction-band bottom. (0/−1) lies 8.27 eV above the valence-band top and 0.35 eV below the conduction-band bottom.", "Counting from the valence-band top, the study from r²SCAN's energies, in the same gap, has (+1/0) at 6.88 eV; (0/−1) at 8.25 eV.", "At a charge of +1, its 3 nearest Sr (at first 2.53 Å away) move about 0.2 Å outwards, its nearest Ba (at first 2.63 Å away) moves about 0.1 Å outwards, and its 6 nearest F (at first 2.86 to 3.03 Å away) move about 0.2 Å inwards. At a charge of 0, with one unpaired electron and 76% of the atoms' spin on one Ba and three Sr, its 3 nearest Sr (at first 2.53 Å away) move about 0.05 Å outwards, its nearest Ba (at first 2.63 Å away) moves about 0.05 Å inwards, and its 6 nearest F (at first 2.86 to 3.03 Å away) move by under 0.05 Å on average. At a charge of −1, its 3 nearest Sr (at first 2.53 Å away) move about 0.05 Å inwards, its nearest Ba (at first 2.63 Å away) moves about 0.1 Å inwards, and its 6 nearest F (at first 2.86 to 3.03 Å away) move about 0.1 Å outwards.", "HSE06 often makes so wide a gap too narrow, by a few tenths of an eV or, in the widest, by over 2 eV, so levels may lie further from one edge or both than is given, and one just inside the true gap may be missed."]}, "run_times": {"this_property": ["Our DFT code, r²SCAN single point (12 atoms, 54 k-points): 6 s on 4 vCPUs (AMD EPYC).", "Our DFT code, HSE06 single point (12 atoms, 32 k-points): 12 s on 16 vCPUs (AMD EPYC).", "Our DFT code, r²SCAN single point with band energies (12 atoms, 5×5×5 k-mesh, bands at 4 k-points): 7 s on 4 vCPUs (AMD EPYC).", "Our DFT code, r²SCAN DFPT Γ-point phonons, permittivity and Born charges with their ground state (12 atoms, 54 k-points, further k-points of its own for the field's response): 15 s on 16 vCPUs (AMD EPYC).", "pydefect, finite-size charge corrections, 7 runs: 2 to 3 s each on 4 vCPUs (AMD EPYC), summing to 15 s.", "Its runs, timed or not, include those on the perfect crystal, and the semilocal search for the defect's structures."]}}